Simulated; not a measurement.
{"title": "On MgF₂(110), one Mg atom takes 2 THF", "sort": "ligand addition", "process": "A model of a step in thermal atomic layer etching. Materials and reagents are varied systematically, so this pair needn't be a known or workable etch.", "surface": "MgF₂(110). The reacting atom is one of the top Mg atoms, chosen for its low coordination. It starts with 5 F as neighbours, of which no F is terminal.", "notation": "Each energy is that of its equation's right side less the left, so it's negative where energy is released. What isn't in square brackets is a gas. THF is tetrahydrofuran.", "series": [{"series": "On fluorides and fluorinated surfaces, a metal atom takes 2 THF", "what_changes": "the surface", "here": "MgF₂(110)"}, {"series": "On MgF₂(110), one Mg atom takes 2 of a neutral base", "what_changes": "the ligand", "here": "THF"}, {"series": "On MgF₂(110), one Mg atom takes one THF after another", "what_changes": "their number", "here": 2}], "method": {"slab": "The slab was cut from the crystal, at r²SCAN+rVV10's lattice, as a stoichiometric and nonpolar one whose ending the learned potential PET-MAD chose. Both its sides were relaxed in r²SCAN+rVV10 before its lowest atoms were held. For this record DFT relaxed all but the 40 held atoms of the slab's 144 (Mg₄₈F₉₆), in a periodic cell of 13.02 by 13.78 Å at 62° (1.58 nm²) that is 30 Å high.", "dft": "Plane-wave PAW DFT in our DFT code, with a cutoff of 570 eV (around which the plane waves fade out), the Γ point alone, Gaussian smearing of 0.02 eV and a dipole correction. Each gas is one molecule in a box, at the same cutoff. Structures were converged on r²SCAN+rVV10's own forces, to 0.03 eV/Å unless a doubt says otherwise, by our optimiser, in which a learned potential only chooses the next point. Each energy is then a single point with a search for lower electronic states, magnetic ones included. The values in HSE06-D3(BJ), rev-vdW-DF2, RPBE and ωB97M-V are such single points on r²SCAN+rVV10's structures, and not those methods' own minima or saddles. RPBE has no dispersion term, so can put a state that dispersion binds, as it does a large adsorbed molecule, far too high.", "search": "Each changed surface was searched with the potential PET-MAD-S 1.6, learned from r²SCAN without spin, with D3(BJ) added, in 144 to 528 relaxations from random starts, short hot dynamics, ligands placed anew and hops of anions. Only forms in which every ligand is whole and bonded to the reacting atom, and no other metal atom has moved by over 1.6 Å, were counted. Those counts include a deeper search, from new starts and with more moves of anions, for the surface with 2 THF on its Mg atom and the surface without its Mg atom and 2 F. The vacancy was also searched without the limit on moves. Molecules' shapes and spins were searched with the learned potential OrbMol-v2. DFT relaxed the lowest one or few of each, and its own lowest is given. A lower form may exist.", "crystal": "The bulk crystal is MgF₂ in the space group P4_2/mnm, relaxed in r²SCAN+rVV10, with a 5×5×7 mesh of k-points."}, "known_errors": ["This sort of step hasn't been checked against measurements on surfaces.", "A search with twice the effort and another seed led DFT to a form of one of the changed surfaces over 0.1 eV lower in 11 of 46 repeated cases (by up to 1.33 eV). Those repeats were made without any deeper search. On halides, slabs with 1.5 to 2.1 times the atoms changed 12 cases' energies by 0.076 eV on average (2.1% of their mean size), and by at most 0.22. VASP, on the same structures and where it found the same total moments, changed 26 cases' energies by 0.035 eV on average (1.3% of their mean size), and by at most 0.18. A finer k-mesh changed 24 cases' energies by 0.007 eV on average (0.2% of their mean size), and by at most 0.08.", "With two or more ligands on the atom, one search alone can miss a far lower form. ", "Molecules and crystals passed our check of the changes between like cases, against measured or tabulated enthalpies, which include the vibrations that these energies lack. r²SCAN+rVV10's mean errors, with their shares of the enthalpies' mean size, were 0.17 eV (5%) for 19 sublimations of halides, 0.10 eV (9%) for 13 gaseous dimers and adducts, 0.31 eV (33%) for 9 gas reactions that each exchange two to four F for Cl (half of it from InF₃ alone) and 0.33 eV (35%) for 4 reactions that form gaseous acetylacetonates. In the first two groups its values mostly lie above the enthalpies. On r²SCAN+rVV10's structures the four shares were 4, 8, 50 and 52% in HSE06-D3(BJ); 11, 10, 39 and 46% in rev-vdW-DF2; 43, 42, 41 and 53% in RPBE; 4, 5, 35 and 24% in ωB97M-V.", "Energies are electronic ones, extrapolated to no smearing, with no zero-point, thermal or entropy terms and no spin–orbit coupling. They hold for this slab and coverage, and the slab's size wasn't varied for this case.", "These are differences between minima. No barrier was calculated, nor any decomposition of the ligands, and each gas is the one written molecule, though some would condense or form larger ones."], "values": [{"quantity": "energy to take up the last ligand", "definition": "[the surface with 1 THF on its Mg atom] + THF → [the surface with 2 THF on its Mg atom]", "eV": {"r²SCAN+rVV10": 0.22, "HSE06-D3(BJ)": 0.3, "rev-vdW-DF2": 0.23, "RPBE": 0.91, "ωB97M-V": 0.17}, "agreement": "The 4 methods with dispersion agree on the sign, and span 0.13 eV, or 59% of r²SCAN+rVV10's value. RPBE, without dispersion, has the same sign as r²SCAN+rVV10."}, {"quantity": "energy for the atom to leave with its ligands", "definition": "[the surface with 2 THF on its Mg atom] → [the surface without its Mg atom and 2 F] + MgF₂(THF)₂", "eV": {"r²SCAN+rVV10": 4.95, "HSE06-D3(BJ)": 4.71, "rev-vdW-DF2": 4.26, "RPBE": 2.27, "ωB97M-V": 4.84}, "agreement": "The 4 methods with dispersion agree on the sign, and span 0.69 eV, or 14% of r²SCAN+rVV10's value. RPBE, without dispersion, has the same sign as r²SCAN+rVV10."}, {"quantity": "energy for the atom to leave as its plain halide", "definition": "[the starting surface] → [the surface without its Mg atom and 2 F] + MgF₂", "eV": {"r²SCAN+rVV10": 6.21, "HSE06-D3(BJ)": 5.95, "rev-vdW-DF2": 5.42, "RPBE": 4.37, "ωB97M-V": 5.95}, "agreement": "The 4 methods with dispersion agree on the sign, and span 0.79 eV, or 13% of r²SCAN+rVV10's value. RPBE, without dispersion, has the same sign as r²SCAN+rVV10."}, {"quantity": "energy of the whole removal from this site", "definition": "[the starting surface] + 2 THF → [the surface without its Mg atom and 2 F] + MgF₂(THF)₂", "eV": {"r²SCAN+rVV10": 3.74, "HSE06-D3(BJ)": 3.62, "rev-vdW-DF2": 3.23, "RPBE": 2.72, "ωB97M-V": 3.58}, "agreement": "The 4 methods with dispersion agree on the sign, and span 0.51 eV, or 14% of r²SCAN+rVV10's value. RPBE, without dispersion, has the same sign as r²SCAN+rVV10."}, {"quantity": "energy of the vacancy's healing", "definition": "[the surface without its Mg atom and 2 F] → [the surface without its Mg atom and 2 F, with its other metal atoms free to change sites]", "eV": {"HSE06-D3(BJ)": -0.99, "rev-vdW-DF2": -1.0, "RPBE": -0.99, "ωB97M-V": -1.03}}, {"quantity": "energy of the whole removal from the bulk crystal", "definition": "[one Mg atom's share of the bulk crystal] + 2 THF → MgF₂(THF)₂", "eV": {"r²SCAN+rVV10": 1.91, "HSE06-D3(BJ)": 1.9, "rev-vdW-DF2": 1.63, "RPBE": 1.39, "ωB97M-V": 1.81}, "agreement": "The 4 methods with dispersion agree on the sign, and span 0.28 eV, or 15% of r²SCAN+rVV10's value. RPBE, without dispersion, has the same sign as r²SCAN+rVV10."}], "notes": ["In the search for the surface with 2 THF on its Mg atom, DFT met a form 1.50 eV lower in which a ligand was no longer bonded to the reacting atom. That form was passed over, so the state may be metastable.", "In r²SCAN+rVV10 the last THF's uptake costs energy. Only forms that hold it on this Mg atom were counted, so that state may be a forced one, whose energy includes the cost of opening the site, or a lower form was missed. The bonds that tie the atom to the surface fall from 5 to 4.", "The energies of leaving and removal are to the vacancy at the atom's own site. Adding the energy of healing gives them once its neighbours have moved."], "states": {"about": "All of these are r²SCAN+rVV10's, unless a key names another method. An atom's number is its place in the cell, and a bonded neighbour is any atom within about 1.3 times the sum of the covalent radii. A slab's gap and edges are those of the whole thin slab at its k-points, surface states and underside included, so they aren't the material's own. Where a molecule has no bound empty level, its LUMO is a state of its box. The dipole is the whole cell's, and is positive where its positive end is on top. Numbers differ from state to state. Positions are those of the reacting atom, its ligands and their bonded neighbours, or of the atoms around a vacancy, with the vacuum along +z.", "each": [{"state": "the starting surface", "formula": "Mg₄₈F₉₆", "bonded_neighbours_Å": {"Mg47": "F111 1.91, F96 1.96, F128 1.96, F121 1.96, F118 1.96"}, "bonds_that_tie_it_to_the_surface_Å": {"Mg47": [1.91, 1.96, 1.96, 1.96, 1.96]}, "bader_charges_e": {"Mg47": 1.8}, "gap_eV": {"r²SCAN+rVV10": 6.8, "HSE06-D3(BJ)": 8.13}, "band_edges_from_the_vacuum_eV": {"r²SCAN+rVV10": {"highest_filled": -9.19, "lowest_empty": -2.39}, "HSE06-D3(BJ)": {"highest_filled": -10.33, "lowest_empty": -2.2}}, "dipole_e_Å": 0.01, "positions_Å": "Mg47 3.25 3.04 13.72; F96 2.03 4.55 13.90; F111 3.25 3.04 11.81; F118 4.48 1.52 13.90; F121 4.49 4.55 13.90; F128 2.03 1.52 13.91"}, {"state": "the surface with 1 THF on its Mg atom", "formula": "Mg₄₈C₄H₈OF₉₆", "other_starts_relaxed_by_dft_lie_higher_by_eV": [0.04, 0.04], "bonded_neighbours_Å": {"Mg47": "F128 1.99, F96 1.99, F121 2.00, F118 2.01, F111 2.02, O145 2.06"}, "bonds_that_tie_it_to_the_surface_Å": {"Mg47": [1.99, 1.99, 2.0, 2.01, 2.02]}, "ligands'_bonds_to_metal_atoms_Å": ["THF: O145–Mg47 2.06"], "rise_from_its_starting_place_Å": 0.17, "bader_charges_e": {"Mg47": 1.79, "O145": -1.16, "sum over the ligands": 0.02}, "gap_eV": {"r²SCAN+rVV10": 5.58, "HSE06-D3(BJ)": 6.65}, "dipole_e_Å": 0.59}, {"state": "the surface with 2 THF on its Mg atom", "formula": "Mg₄₈C₈H₁₆O₂F₉₆", "bonded_neighbours_Å": {"Mg47": "F128 2.02, F121 2.03, F96 2.07, F118 2.07, O145 2.17, O158 2.19"}, "bonds_that_tie_it_to_the_surface_Å": {"Mg47": [2.02, 2.03, 2.07, 2.07]}, "ligands'_bonds_to_metal_atoms_Å": ["THF: O145–Mg47 2.17", "THF: O158–Mg47 2.19"], "rise_from_its_starting_place_Å": 0.98, "bader_charges_e": {"Mg47": 1.8, "O145": -1.15, "O158": -1.16, "sum over the ligands": 0.02}, "gap_eV": {"r²SCAN+rVV10": 5.0, "HSE06-D3(BJ)": 6.06}, "band_edges_from_the_vacuum_eV": {"r²SCAN+rVV10": {"highest_filled": -6.2, "lowest_empty": -1.19}, "HSE06-D3(BJ)": {"highest_filled": -7.07, "lowest_empty": -1.02}}, "dipole_e_Å": 1.18, "positions_Å": "Mg47 3.26 3.02 14.70; F96 2.02 4.55 14.06; F118 4.50 1.51 14.00; F121 4.49 4.54 14.17; F128 2.03 1.51 14.18; O145 4.57 2.69 16.41; C146 4.90 1.50 17.15; C147 6.26 1.80 17.77; C148 6.26 3.34 17.94; C149 4.99 3.80 17.22; H150 4.93 0.67 16.45; H151 4.14 1.33 17.92; H152 6.39 1.28 18.72; H153 7.05 1.49 17.09; H154 6.24 3.64 18.99; H155 7.14 3.78 17.47; H156 4.19 4.02 17.94; H157 5.15 4.65 16.57; O158 2.04 3.29 16.50; C159 1.49 2.18 17.24; C160 1.58 2.62 18.69; C161 1.43 4.16 18.62; C162 1.50 4.47 17.11; H163 2.07 1.29 17.00; H164 0.46 2.02 16.92; H165 0.80 2.16 19.30; H166 2.54 2.35 19.12; H167 0.49 4.50 19.03; H168 2.23 4.65 19.17; H169 0.51 4.67 16.70; H170 2.15 5.30 16.86"}, {"state": "THF", "formula": "C₄H₈O", "bader_charges_e": {"O1": -1.09}}, {"state": "the surface without its Mg atom and 2 F", "formula": "Mg₄₇F₉₄", "other_starts_relaxed_by_dft_lie_higher_by_eV": [0.09, 0.3], "bonded_neighbours_Å": {"F109": "Mg31 1.88, Mg29 1.89", "F94": "Mg47 1.87, Mg22 1.88", "F116": "Mg46 1.85, Mg34 1.88", "F125": "Mg20 1.86, Mg46 1.88", "Mg47": "F94 1.87, F131 1.89, F112 1.94, F97 2.03, F121 2.07", "Mg36": "F130 1.87, F131 1.88, F117 1.92, F119 2.04, F118 2.06", "Mg22": "F94 1.88, F127 1.89, F96 1.94, F126 1.98, F95 2.09", "Mg20": "F125 1.86, F133 1.90, F124 1.94, F126 1.99, F93 2.02"}, "gap_eV": {"r²SCAN+rVV10": 6.23, "HSE06-D3(BJ)": 7.53}, "dipole_e_Å": 0.28, "positions_Å": "Mg20 -0.02 1.34 13.72; Mg22 0.05 4.73 13.71; Mg36 6.48 4.38 13.76; Mg47 3.29 5.99 13.79; F94 1.91 4.73 13.98; F109 3.29 3.06 11.81; F116 4.62 1.34 13.96; F125 1.82 1.34 13.99"}, {"state": "MgF₂(THF)₂", "formula": "MgC₈H₁₆O₂F₂", "other_starts_relaxed_by_dft_lie_higher_by_eV": [0.0], "bonded_neighbours_Å": {"Mg1": "F3 1.80, F2 1.80, O4 2.03, O17 2.03"}, "bader_charges_e": {"Mg1": 1.77, "F2": -0.89, "F3": -0.9, "O4": -1.16, "O17": -1.16}, "homo_lumo_gap_eV": {"r²SCAN+rVV10": 6.71, "HSE06-D3(BJ)": 7.32}, "positions_Å": "Mg1 10.39 8.93 10.28; F2 9.36 8.40 11.67; F3 11.43 10.30 9.76; O4 9.04 8.86 8.77; C5 7.65 8.59 9.08; C6 6.95 9.89 8.74; C7 7.67 10.31 7.46; C8 9.11 9.85 7.69; H9 7.61 8.30 10.13; H10 7.30 7.77 8.44; H11 5.88 9.77 8.60; H12 7.12 10.62 9.54; H13 7.24 9.79 6.60; H14 7.62 11.38 7.26; H15 9.55 9.36 6.82; H16 9.78 10.63 8.04; O17 11.70 7.38 10.18; C18 13.08 7.63 9.78; C19 13.95 6.85 10.75; C20 13.00 6.58 11.93; C21 11.68 6.37 11.22; H22 13.20 7.31 8.74; H23 13.22 8.71 9.83; H24 14.26 5.90 10.31; H25 14.84 7.40 11.04; H26 12.94 7.45 12.58; H27 13.30 5.72 12.53; H28 10.80 6.57 11.83; H29 11.62 5.38 10.76"}, {"state": "MgF₂", "formula": "MgF₂", "bonded_neighbours_Å": {"Mg1": "F3 1.74, F2 1.74"}, "bader_charges_e": {"Mg1": 1.78, "F3": -0.89}}, {"state": "the surface without its Mg atom and 2 F, with its other metal atoms free to change sites", "formula": "Mg₄₇F₉₄", "bonded_neighbours_Å": {"Mg22": "F95 1.91, F110 1.92, F120 1.97, F117 1.98, F127 1.99", "F110": "Mg22 1.92, Mg29 1.98, Mg31 1.99", "F117": "Mg46 1.95, Mg22 1.98, Mg34 2.05", "F95": "Mg22 1.91, Mg47 1.91", "F127": "Mg46 1.99, Mg22 1.99, Mg20 2.01", "F120": "Mg22 1.97, Mg47 1.97, Mg36 1.98", "Mg20": "F94 1.87, F133 1.90, F126 1.96, F93 2.01, F127 2.01", "Mg24": "F97 1.87, F128 1.90, F100 1.96, F99 2.01, F98 2.01"}, "gap_eV": {"r²SCAN+rVV10": 6.66, "HSE06-D3(BJ)": 7.96}, "dipole_e_Å": 0.46}]}, "run_times": ["r²SCAN+rVV10 relaxation in our DFT code, with the learned potential PET-MAD choosing the steps, 11 runs (141 to 170 atoms): 34 to 414 s each on 16 vCPUs (AMD EPYC, Intel Xeon).", "r²SCAN+rVV10 single point in our DFT code, with a search for lower electronic states, 11 runs (141 to 170 atoms): 56 to 258 s each on 16 vCPUs (AMD EPYC, AMD EPYC 9755).", "search for low forms with the learned potential PET-MAD and D3(BJ), 7 runs (141 to 170 atoms): 1,935 to 5,260 s each on 16 vCPUs (AMD EPYC, Intel Xeon).", "search for low forms with the learned potential PET-MAD and D3(BJ) (144 atoms): 3,133 s on 32 vCPUs (AMD EPYC).", "rev-vdW-DF2 single point in our DFT code, with a search for lower electronic states, 5 runs (141 to 170 atoms): 37 to 115 s each on 16 vCPUs (AMD EPYC, Intel Xeon 6975P-C).", "RPBE single point in our DFT code, with a search for lower electronic states, 5 runs (141 to 170 atoms): 31 to 102 s each on 16 vCPUs (AMD EPYC, AMD EPYC 9755, Intel Xeon).", "HSE06-D3(BJ) single point in our DFT code, with a search for lower electronic states, 2 runs (144 to 170 atoms): 17 to 19 s each on one H100.", "ωB97M-V single point in our DFT code, with a search for lower electronic states, 3 runs (141 to 144 atoms): 32 to 34 s each on one H200.", "HSE06-D3(BJ) single point in our DFT code, with a search for lower electronic states (157 atoms): 1,107 s on 16 vCPUs (Intel Xeon).", "ωB97M-V single point in our DFT code, with a search for lower electronic states (157 atoms): 1,087 s on 16 vCPUs (AMD EPYC).", "ωB97M-V single point in our DFT code, with a search for lower electronic states (170 atoms): 39 s on one H100.", "search for a molecule's low forms with the learned potential OrbMol-v2, 3 runs (3 to 29 atoms): 19 to 94 s each on 8 vCPUs (AMD EPYC, Intel Xeon).", "r²SCAN+rVV10 relaxation of a molecule in our DFT code, with the learned potential OrbMol-v2 choosing the steps, 4 runs (3 to 29 atoms): 16 to 204 s each on 16 vCPUs (AMD EPYC, Intel Xeon).", "r²SCAN+rVV10 single point of a molecule in our DFT code, with a search for lower electronic states, 2 runs (3 to 13 atoms): 31 to 41 s each on 8 vCPUs (AMD EPYC).", "rev-vdW-DF2 single point of a molecule in our DFT code, with a search for lower electronic states, 2 runs (3 to 13 atoms): 17 to 26 s each on 8 vCPUs (AMD EPYC).", "RPBE single point of a molecule in our DFT code, with a search for lower electronic states, 2 runs (3 to 13 atoms): 12 to 13 s each on 8 vCPUs (AMD EPYC).", "HSE06-D3(BJ) single point of a molecule in our DFT code, with a search for lower electronic states, 2 runs (3 to 13 atoms): 21 to 38 s each on 8 vCPUs (AMD EPYC).", "a run of our DFT code that needed more memory (13 atoms): 41 s on 8 vCPUs (AMD EPYC).", "ωB97M-V single point of a molecule in our DFT code, with a search for lower electronic states (13 atoms): 18 s on one H200.", "HSE06-D3(BJ) single point in our DFT code, with a search for lower electronic states, 2 runs (141 atoms): 14 to 17 s each on one H200.", "r²SCAN+rVV10 single point of a molecule in our DFT code, with a search for lower electronic states, 2 runs (29 atoms): 60 to 92 s each on 16 vCPUs (AMD EPYC, Intel Xeon 6975P-C).", "rev-vdW-DF2 single point of a molecule in our DFT code, with a search for lower electronic states (29 atoms): 40 s on 16 vCPUs (AMD EPYC).", "RPBE single point of a molecule in our DFT code, with a search for lower electronic states (29 atoms): 24 s on 16 vCPUs (AMD EPYC).", "HSE06-D3(BJ) single point of a molecule in our DFT code, with a search for lower electronic states (29 atoms): 77 s on 16 vCPUs (AMD EPYC).", "ωB97M-V single point of a molecule in our DFT code, with a search for lower electronic states (29 atoms): 135 s on 16 vCPUs (AMD EPYC).", "ωB97M-V single point of a molecule in our DFT code, with a search for lower electronic states (3 atoms): 62 s on 8 vCPUs (AMD EPYC).", "r²SCAN+rVV10 single point of the bulk crystal in our DFT code, with a search for lower electronic states (6 atoms): 4 s on 16 vCPUs (AMD EPYC).", "rev-vdW-DF2 single point of the bulk crystal in our DFT code, with a search for lower electronic states (6 atoms): 4 s on 16 vCPUs (AMD EPYC).", "RPBE single point of the bulk crystal in our DFT code, with a search for lower electronic states (6 atoms): 3 s on 16 vCPUs (AMD EPYC).", "HSE06-D3(BJ) single point of the bulk crystal in our DFT code, with a search for lower electronic states (6 atoms): 53 s on 16 vCPUs (AMD EPYC).", "ωB97M-V single point of the bulk crystal in our DFT code, with a search for lower electronic states (6 atoms): 18 s on one H200."]}